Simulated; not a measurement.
{"formula": "SrCoF4", "space_group": "I4_1/a", "property": "effective masses", "method": {"name": "r²SCAN+U without spin–orbit coupling or phonons, as the bare bands' conductivity masses, averaged over each edge's carriers at 300 K", "program": "The DFT code and BoltzTraP2 26.3.1"}, "notes": ["A carrier's mass is the harmonic mean over directions.", "The distance to the next band is the least at one k-point, among the states within 0.1 eV of the edge.", "The moments are held in their order, which a real crystal may have lost at 300 K. Another order, even of nearly the same energy, can halve or double a heavy mass.", "Values are capped at 50 mₑ. A heavier mass is only rough, and the interpolation's noise can make it far too light.", "These masses can depend strongly on the U, and with the same U two codes differed by a quarter in one of our tests. Real carriers in such a crystal may hop as small polarons, which are left out.", "Coordinates of k are in the reciprocal axes of the conventional cell.", "The remaining notes are on the crystal's structure and ground state.", "In our tests on five chlorides and bromides, the gap in r²SCAN with a U was up to 1.5 eV too narrow. We have tested no fluoride, whose gap may be several eV too narrow.", "r²SCAN+U can choose the wrong magnetic order, or give one to a crystal that really has none."], "caution": "Some of these results are doubtful; see the notes after them.", "values": {"electron_mass_mₑ": "over 50", "electron_masses_by_direction_mₑ": {"in the ab plane": "over 50", "along c": "over 50"}, "electron_density_of_states_mass_mₑ": "over 50", "conduction_bottom_at": "zone-boundary point k = (0.5, 0, 0.5)", "distance_to_the_next_conduction_band_of_its_spin_eV": 0.0, "hole_mass_mₑ": "over 50", "hole_masses_by_direction_mₑ": {"in the ab plane": "over 50", "along c": "over 50"}, "hole_density_of_states_mass_mₑ": 44, "effective_density_of_valence_states_at_300_K_per_cm3": 7.4e+21, "valence_top_at": "zone-boundary point k = (0.5, 0.5, 0)", "distance_to_the_next_valence_band_of_its_spin_eV": 0.1}, "structure": {"origin_choice": 2, "cell": {"a": 5.464, "c": 11.523}, "sites": [["Sr", "4a", 0, 0.25, 0.125], ["Co", "4b", 0, 0.25, 0.625], ["F", "16f", 0.175, -0.0021, 0.2856]], "relaxed_in": "r²SCAN+U (U = 2.3 eV on Co)", "starting_structure": "a calculated one from the Alexandria database"}, "ground_state": {"method": "r²SCAN+U", "program": "dft", "energy_above_hull_meV_per_atom": 37, "magnetic_order": "antiferromagnetic"}, "notes_on_the_results": {"notes": ["The conduction band comes within 0.02 eV of its bottom at a point near k = (0.28, 0.06, 0) too.", "Electrons, whose edge lies at the zone-boundary point k = (0.5, 0, 0.5): 120 mₑ in the ab plane and 3000 along c, with a harmonic mean of 170. Their band comes within 0.02 eV of that edge at a point near k = (0.28, 0.06, 0), where the gap counts as direct. Their density-of-states mass, with all bands and valleys, is 63 mₑ. At the edge's own wavevector, the next band of its spin lies 0.04 eV higher. Among the states within 0.1 eV of the edge, that vertical distance falls to zero.", "The valence band comes within 0.02 eV of its top at a point near k = (0.28, 0.06, 0) too.", "Holes, whose edge lies at the zone-boundary point k = (0.5, 0.5, 0): 220 mₑ in the ab plane and 130 along c, with a harmonic mean of 180. Their band comes within 0.02 eV of that edge at a point near k = (0.28, 0.06, 0), where the gap counts as direct. Their density-of-states mass, with all bands and valleys, is 44.3 mₑ. At the edge's own wavevector, the next band of its spin lies 0.15 eV lower. Among the states within 0.1 eV of the edge, that vertical distance falls to about 0.10 eV.", "HSE06 puts the conduction bottom at Γ, so the electrons' masses may differ from these.", "HSE06 puts the valence top at Γ, so the holes' masses may differ from these.", "The interpolation failed our checks on a uniform k-mesh of 288 points, so these masses are from one of 864, with any finer points near the band edges.", "The remaining notes are on the crystal's structure and ground state.", "Another structure of this formula, one built by analogy with a form of BaCoF₄, in space group Cmc2_1, lies 9 meV per atom below the crystal."], "on_the_method": {"known_error": "We have no test on magnets or on bands as narrow as its electrons' and holes', whose masses depend strongly on the functional and the U, and whose real carriers often hop as small polarons."}}, "run_times": {"this_property": ["r²SCAN+U single point with band energies, 14 runs (12 atoms, 245 k-points, spin-polarised): from 12 s (bands at 2 k-points) to 49 s (bands at 320 k-points) on 16 vCPUs (AMD EPYC), summing to 6.9 min.", "BoltzTraP2, band interpolation and Boltzmann transport (12 atoms, 12 bands, 241 irreducible k-points): 19 s on 4 vCPUs (AMD EPYC).", "BoltzTraP2, band interpolation and Boltzmann transport (12 atoms, 12 bands, 592 irreducible k-points): 71 s on 32 vCPUs (AMD EPYC).", "Together these used 2.5 vCPU-hours."]}}